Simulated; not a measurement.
{"formula": "Bi2Ge3O9", "space_group": "P6_3/m", "property": "electronic permittivity and Born charges", "method": {"name": "HSE06 perturbation theory, with the ions held, on the structure from r²SCAN", "program": "dft", "known_error": "In our tests of HSE06 on 19 crystals without moments, the electronic permittivity was typically 2% from the measured one, and at worst 35% too low."}, "notes": ["The indices and the reflectance, at normal incidence, hold well below the gap and above the vibrations, and the polarisability is by Clausius and Mossotti's relation. A single permittivity is a mean over directions, and the single index and the reflectance follow from the mean electronic permittivity. The principal indices are listed lowest first, and the birefringence is their spread.", "Tensors have x along a and y in the plane of a and b, and a Born tensor is that of the atom at its site's listed position, with a row for each direction of the field. An element's sites are numbered in the structure's order.", "The structure's stability wasn't tested in HSE06.", "The values leave out spin–orbit coupling.", "The remaining notes are on the crystal's structure and ground state.", "With spin–orbit coupling a gap in r²SCAN is usually too narrow, so it needn't be nearer the real one than the gap without."], "values": {"electronic_permittivity": 3.57, "refractive_index": 1.89, "principal_refractive_indices": [1.864, 1.901, 1.901], "birefringence": 0.037, "reflectance_below_the_gap": 0.095, "electronic_polarisability_Å3_per_formula_unit": 23.1, "electronic_permittivity_tensor": [[3.62, 0, 0], [0, 3.62, 0], [0, 0, 3.48]], "born_charges_e": [{"site": "Bi", "mean": 4.16, "tensor": [[4.43, 0.14, 0], [-0.14, 4.43, 0], [0, 0, 3.64]]}, {"site": "Ge", "mean": 3.55, "tensor": [[4.01, -0.13, 0], [0.27, 3.01, 0], [0, 0, 3.63]]}, {"site": "O1", "mean": -2.0, "tensor": [[-2.45, -0.86, 0], [-0.92, -2.28, 0], [0, 0, -1.28]]}, {"site": "O2", "mean": -2.16, "tensor": [[-2.47, -0.09, 1.08], [-0.17, -1.63, -0.51], [0.59, -0.62, -2.39]]}]}, "structure": {"cell": {"a": 7.002, "c": 9.903}, "sites": [["Bi", "4f", "1/3", "2/3", 0.0265], ["Ge", "6h", 0.2915, 0.0746, 0.25], ["O", "6h", 0.0663, 0.7999, 0.25], ["O", "12i", 0.0787, 0.6507, 0.603]], "relaxed_in": "r²SCAN", "starting_structure": "a measured one from the Crystallography Open Database"}, "ground_state": {"method": "r²SCAN", "program": "dft", "energy_above_hull_meV_per_atom": 21, "magnetic_order": "none"}, "notes_on_the_results": {"notes": ["The field's k-mesh was a little too coarse. So the response is corrected by two thirds of the change that r²SCAN shows from that mesh to a converged one, since HSE06's electronic permittivity changed by about that share in our tests. Uncorrected, its mean is 3.54.", "The remaining notes are on the crystal's structure and ground state.", "Without spin–orbit coupling, a wide gap in r²SCAN of an oxide of Bi is typically within about 10% of the measured edge of absorption."]}, "run_times": {"this_property": ["HSE06 single point (28 atoms, 2×2×2 k-mesh): 72 s on 16 vCPUs (Intel Xeon).", "HSE06 DFPT permittivity and Born charges with their ground state (28 atoms, 2×2×2 k-mesh): 6.7 min on 16 vCPUs (AMD EPYC).", "r²SCAN DFPT permittivity and Born charges with their ground state, 2 runs (28 atoms): 2.1 min (2×2×2 k-mesh) and 2.2 min (48 k-points) on 16 vCPUs.", "Together these used 3.3 vCPU-hours."]}}